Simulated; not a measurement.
{"material": "AgMg(110) on B-ended ReB₂(0001) (rhenium diboride structure)", "family": "metal films on borides", "design": {"metal": "AgMg(110)", "substrate": "ReB2(0001):B"}, "interface": "AgMg(110) on B-ended ReB₂(0001) (rhenium diboride structure)", "metal_structure": "caesium chloride", "model": "A clean film on a clean face, at 0 K. It is strained to a common cell with at least six of its atoms to a layer, and never to a smaller one or a multiple of that, even where the two lattices match, so it usually meets the face at many different sites. The work of adhesion is the work to part them, or twice the metal's surface energy if that is less. The contact angle follows from it by the Young–Dupré equation.", "method": "r²SCAN+rVV10 with PAW at 450 eV, in the DFT code. The learned potential PET-MAD searched for the face's reconstruction and the film's placing, and DFT relaxed the lowest that it found, with the ceramic's lower half held and the film's outer layers rigid. There is no dipole correction. Each material's crystal and surface energy, and an insulator's band edges, were calculated once beforehand, and aren't among this design's timed runs.", "check_against_measurements": {"summary": "The work of adhesion was compared with published wetting, mostly read at second hand (Samsonov 1973, Passerone 2006 and 2007, and others). Nearly all is of liquid drops, whose works were divided by 0.78, the median ratio of the liquids' measured tensions to the calculated surface energies. On 18 pairs, changes were 1.21 J/m² off, against 1.36 for predicting none. All 18 were calculated to wet fully, though 13 were measured at over 90°, perhaps on oxidised faces. Each value is then twice the metal's surface energy, whatever the substrate. With one disputed pair, Cu on TiB₂, the method is no better than predicting no change. The height is unchecked. Those pairs are all on TiB₂, ZrB₂ and HfB₂, so the other borides are unchecked, as are films of Sb, Bi and compounds.", "properties": {"work of adhesion": {"bar": "missed, with an error in a change of 1.21 J/m² where at most 0.45 was allowed, and 55% of signs right where 80% were needed", "least_change_taken_as_resolved": "1.3 J/m²"}}}, "warnings": ["This face's ending names its highest atoms, or an ionic crystal's highest cation, which needn't make up its whole outer plane.", "The film is perfectly ordered, and none of its elements is let gather at a face. Its contact angle is only formal."], "work_of_adhesion_J_per_m2": 1.93, "work_to_part_J_per_m2": 1.93, "work_to_part_before_sides_relax_J_per_m2": 2.03, "work_to_part_by_PET_MAD_J_per_m2": 1.5, "given_back_as_sides_relax_J_per_m2": {"film": 0.04, "ceramic": 0.07}, "contact_angle_degrees": 40, "metal_surface_energy_J_per_m2": 1.09, "ceramic_surface_energy_mean_of_both_faces_J_per_m2": 4.27, "first_layer_above_highest_ceramic_atom_angstrom": 2.13, "first_layer_to_nearest_ceramic_atom": {"Ag–Re": {"least_angstrom": 4.13, "mean_angstrom": 4.2, "film_atoms": 5, "film_atoms_near_the_least": 5, "near_means_within_angstrom": 0.35}, "Ag–B": {"least_angstrom": 2.45, "mean_angstrom": 2.48, "film_atoms": 5, "film_atoms_near_the_least": 5, "near_means_within_angstrom": 0.35}, "Mg–Re": {"least_angstrom": 3.7, "mean_angstrom": 3.95, "film_atoms": 5, "film_atoms_near_the_least": 2, "near_means_within_angstrom": 0.35}, "Mg–B": {"least_angstrom": 2.3, "mean_angstrom": 2.36, "film_atoms": 5, "film_atoms_near_the_least": 5, "near_means_within_angstrom": 0.35}}, "in_the_top_angstrom_of_a_cell_of_the_bare_face": "2 B", "area_angstrom2": 72.7, "film_principal_strains": [0.0215, -0.0688], "angle_as_laid_between_film_shortest_in_plane_bond_and_face_shortest_repeat_degrees": 15.3, "k_mesh": [4, 3, 1], "crystals": ["ReB₂ is indexed in P63/mmc, with a = 2.897 Å, c = 7.457 Å, as DFT relaxed it. It started from the Crystallography Open Database's entry 2310090, which PET-MAD relaxed first.", "AgMg is indexed in Pm-3m, with a = 3.288 Å, as DFT relaxed it. It started from the Crystallography Open Database's entry 1509456, which PET-MAD relaxed first."], "structure_relaxed_by_PET_MAD": {"cell_angstrom": [[-7.243, 2.509, 0.0], [0.0, -10.036, 0.0], [0.0, 0.0, 33.081]], "elements": ["Re", "Re", "Re", "Re", "Re", "Re", "Re", "Re", "Re", "Re", "B", "B", "B", "B", "B", "B", "B", "B", "B", "B", "B", "B", "B", "B", "B", "B", "B", "B", "B", "B", "Re", "Re", "Re", "Re", "Re", "Re", "Re", "Re", "Re", "Re", "B", "B", "B", "B", "B", "B", "B", "B", "B", "B", "B", "B", "B", "B", "B", "B", "B", "B", "B", "B", "Re", "Re", "Re", "Re", "Re", "Re", "Re", "Re", "Re", "Re", "B", "B", "B", "B", "B", "B", "B", "B", "B", "B", "B", "B", "B", "B", "B", "B", "B", "B", "B", "B", "Re", "Re", "Re", "Re", "Re", "Re", "Re", "Re", "Re", "Re", "B", "B", "B", "B", "B", "B", "B", "B", "B", "B", "B", "B", "B", "B", "B", "B", "B", "B", "B", "B", "Mg", "Mg", "Mg", "Mg", "Mg", "Ag", "Ag", "Ag", "Ag", "Ag", "Mg", "Mg", "Mg", "Mg", "Mg", "Ag", "Ag", "Ag", "Ag", "Ag", "Mg", "Mg", "Mg", "Mg", "Mg", "Ag", "Ag", "Ag", "Ag", "Ag", "Mg", "Mg", "Mg", "Mg", "Mg", "Ag", "Ag", "Ag", "Ag", "Ag"], "positions_angstrom": [[-2.897, -6.691, 5.5], [-5.795, -6.691, 5.5], [-1.449, -4.182, 5.5], [-4.346, -4.182, 5.5], [-0.0, -6.691, 5.5], [-2.897, -1.673, 5.5], [-5.795, -1.673, 5.5], [-1.449, -9.2, 5.5], [-4.346, 0.836, 5.5], [-0.0, -1.673, 5.5], [-4.346, -5.854, 6.897], [-0.0, -8.364, 6.897], [-2.897, -3.345, 6.897], [-5.794, -3.345, 6.897], [-1.449, -5.854, 6.897], [-4.346, -0.836, 6.897], [-0.0, -3.345, 6.897], [-2.897, -8.364, 6.897], [-5.794, 1.673, 6.897], [-1.449, -0.836, 6.897], [-2.897, -6.691, 7.626], [-5.795, -6.691, 7.626], [-1.449, -4.182, 7.626], [-4.346, -4.182, 7.626], [-0.0, -6.691, 7.626], [-2.897, -1.673, 7.626], [-5.795, -1.673, 7.626], [-1.449, -9.2, 7.626], [-4.346, 0.836, 7.626], [-0.0, -1.673, 7.626], [-4.346, -5.854, 9.138], [-0.0, -8.364, 9.138], [-2.897, -3.345, 9.138], [-5.794, -3.345, 9.138], [-1.449, -5.854, 9.138], [-4.346, -0.836, 9.138], [-0.0, -3.345, 9.138], [-2.897, -8.364, 9.138], [-5.794, 1.673, 9.138], [-1.449, -0.836, 9.138], [-2.897, -6.691, 10.646], [-5.794, -6.691, 10.646], [-1.449, -4.182, 10.646], [-4.346, -4.182, 10.646], [0.0, -6.691, 10.646], [-2.897, -1.673, 10.646], [-5.794, -1.673, 10.646], [-1.449, -9.2, 10.646], [-4.346, 0.836, 10.646], [0.0, -1.673, 10.646], [-4.346, -5.854, 11.371], [0.0, -8.364, 11.371], [-2.897, -3.345, 11.371], [-5.794, -3.345, 11.371], [-1.449, -5.854, 11.371], [-4.346, -0.836, 11.371], [0.0, -3.345, 11.371], [-2.897, -8.364, 11.371], [-5.794, 1.673, 11.371], [-1.449, -0.836, 11.371], [-2.896, -6.692, 12.889], [-5.793, -6.692, 12.889], [-1.446, -4.183, 12.886], [-4.344, -4.184, 12.887], [0.001, -6.693, 12.887], [-2.894, -1.672, 12.892], [-5.791, -1.673, 12.887], [-1.446, -9.201, 12.891], [-4.344, 0.835, 12.889], [0.002, -1.672, 12.891], [-4.347, -5.859, 14.389], [-7.243, -5.858, 14.392], [-2.896, -3.348, 14.384], [-5.795, -3.349, 14.38], [-1.449, -5.858, 14.385], [-4.342, -0.837, 14.392], [-7.24, -0.838, 14.386], [-2.896, -8.365, 14.388], [-5.794, 1.672, 14.388], [-1.447, -0.836, 14.397], [-2.899, -6.696, 15.1], [-5.794, -6.692, 15.095], [-1.442, -4.189, 15.084], [-4.349, -4.192, 15.086], [-7.246, -4.189, 15.089], [-2.892, -1.672, 15.098], [-5.786, -1.674, 15.089], [-1.448, -9.196, 15.098], [-4.345, 0.838, 15.095], [-7.238, 0.838, 15.102], [-4.35, -5.865, 16.605], [-7.242, -5.869, 16.613], [-2.891, -3.36, 16.59], [-5.799, -3.341, 16.585], [-1.451, -5.854, 16.596], [-4.334, -0.828, 16.611], [-7.233, -0.847, 16.595], [-2.902, -8.375, 16.599], [-5.783, 1.68, 16.598], [-1.445, -0.819, 16.619], [-4.342, -7.528, 18.341], [-7.248, -7.551, 18.349], [-2.905, -5.001, 18.317], [-5.79, -5.016, 18.39], [-1.436, -7.508, 18.298], [-4.326, -2.514, 18.206], [-7.24, -2.517, 18.362], [-2.885, -0.009, 18.337], [-5.791, -0.026, 18.258], [-1.449, -2.519, 18.158], [-5.797, -6.692, 18.274], [-1.438, -9.184, 18.305], [-4.358, -4.179, 18.173], [-7.225, -4.181, 18.156], [-2.891, -6.68, 18.228], [-5.786, -1.702, 18.244], [-1.445, -4.189, 18.28], [-4.344, 0.828, 18.306], [-7.241, 0.809, 18.26], [-2.884, -1.69, 18.33], [-11.552, -0.882, 20.408], [-7.234, -4.353, 20.417], [-5.786, -8.753, 20.203], [-10.103, -5.482, 20.203], [-8.639, 0.154, 20.412], [-6.434, -1.618, 20.566], [-9.41, -2.584, 20.595], [-7.941, -7.122, 20.665], [-5.081, -6.108, 20.6], [-10.799, -8.153, 20.609], [-5.024, -1.124, 22.923], [-7.918, -2.124, 22.908], [-6.477, -6.634, 22.948], [-10.826, -3.13, 22.919], [-9.38, -7.654, 22.95], [-5.756, -3.885, 22.749], [-8.695, -4.895, 22.663], [-7.16, -9.389, 22.659], [-11.553, -5.882, 22.598], [-10.093, -0.365, 22.74], [-11.534, -0.905, 25.256], [-7.188, -4.417, 25.256], [-5.739, -8.934, 25.256], [-10.085, -5.421, 25.256], [-8.637, 0.099, 25.256], [-6.464, -1.657, 25.257], [-9.361, -2.661, 25.257], [-7.912, -7.177, 25.257], [-5.015, -6.174, 25.257], [-10.81, -8.181, 25.257], [-5.015, -1.156, 27.581], [-7.912, -2.159, 27.581], [-6.464, -6.676, 27.581], [-10.81, -3.163, 27.581], [-9.361, -7.679, 27.581], [-5.739, -3.916, 27.581], [-8.637, -4.919, 27.581], [-7.188, -9.436, 27.581], [-11.534, -5.923, 27.581], [-10.085, -0.403, 27.581]]}, "structure_relaxed_by_DFT": {"cell_angstrom": [[-7.243, 2.509, 0.0], [0.0, -10.036, 0.0], [0.0, 0.0, 33.081]], "elements": ["Re", "Re", "Re", "Re", "Re", "Re", "Re", "Re", "Re", "Re", "B", "B", "B", "B", "B", "B", "B", "B", "B", "B", "B", "B", "B", "B", "B", "B", "B", "B", "B", "B", "Re", "Re", "Re", "Re", "Re", "Re", "Re", "Re", "Re", "Re", "B", "B", "B", "B", "B", "B", "B", "B", "B", "B", "B", "B", "B", "B", "B", "B", "B", "B", "B", "B", "Re", "Re", "Re", "Re", "Re", "Re", "Re", "Re", "Re", "Re", "B", "B", "B", "B", "B", "B", "B", "B", "B", "B", "B", "B", "B", "B", "B", "B", "B", "B", "B", "B", "Re", "Re", "Re", "Re", "Re", "Re", "Re", "Re", "Re", "Re", "B", "B", "B", "B", "B", "B", "B", "B", "B", "B", "B", "B", "B", "B", "B", "B", "B", "B", "B", "B", "Mg", "Mg", "Mg", "Mg", "Mg", "Ag", "Ag", "Ag", "Ag", "Ag", "Mg", "Mg", "Mg", "Mg", "Mg", "Ag", "Ag", "Ag", "Ag", "Ag", "Mg", "Mg", "Mg", "Mg", "Mg", "Ag", "Ag", "Ag", "Ag", "Ag", "Mg", "Mg", "Mg", "Mg", "Mg", "Ag", "Ag", "Ag", "Ag", "Ag"], "positions_angstrom": [[-2.897, -6.691, 5.5], [-5.795, -6.691, 5.5], [-1.449, -4.182, 5.5], [-4.346, -4.182, 5.5], [-0.0, -6.691, 5.5], [-2.897, -1.673, 5.5], [-5.795, -1.673, 5.5], [-1.449, -9.2, 5.5], [-4.346, 0.836, 5.5], [-0.0, -1.673, 5.5], [-4.346, -5.854, 6.897], [-0.0, -8.364, 6.897], [-2.897, -3.345, 6.897], [-5.794, -3.345, 6.897], [-1.449, -5.854, 6.897], [-4.346, -0.836, 6.897], [-0.0, -3.345, 6.897], [-2.897, -8.364, 6.897], [-5.794, 1.673, 6.897], [-1.449, -0.836, 6.897], [-2.897, -6.691, 7.626], [-5.795, -6.691, 7.626], [-1.449, -4.182, 7.626], [-4.346, -4.182, 7.626], [-0.0, -6.691, 7.626], [-2.897, -1.673, 7.626], [-5.795, -1.673, 7.626], [-1.449, -9.2, 7.626], [-4.346, 0.836, 7.626], [-0.0, -1.673, 7.626], [-4.346, -5.854, 9.138], [-0.0, -8.364, 9.138], [-2.897, -3.345, 9.138], [-5.794, -3.345, 9.138], [-1.449, -5.854, 9.138], [-4.346, -0.836, 9.138], [-0.0, -3.345, 9.138], [-2.897, -8.364, 9.138], [-5.794, 1.673, 9.138], [-1.449, -0.836, 9.138], [-2.897, -6.691, 10.646], [-5.794, -6.691, 10.646], [-1.449, -4.182, 10.646], [-4.346, -4.182, 10.646], [0.0, -6.691, 10.646], [-2.897, -1.673, 10.646], [-5.794, -1.673, 10.646], [-1.449, -9.2, 10.646], [-4.346, 0.836, 10.646], [0.0, -1.673, 10.646], [-4.346, -5.854, 11.371], [0.0, -8.364, 11.371], [-2.897, -3.345, 11.371], [-5.794, -3.345, 11.371], [-1.449, -5.854, 11.371], [-4.346, -0.836, 11.371], [0.0, -3.345, 11.371], [-2.897, -8.364, 11.371], [-5.794, 1.673, 11.371], [-1.449, -0.836, 11.371], [-2.898, -6.691, 12.868], [-5.794, -6.69, 12.869], [-1.447, -4.182, 12.867], [-4.347, -4.184, 12.866], [0.0, -6.692, 12.867], [-2.895, -1.67, 12.87], [-5.794, -1.672, 12.868], [-1.447, -9.2, 12.87], [-4.346, 0.837, 12.87], [-0.0, -1.672, 12.87], [-4.343, -5.857, 14.381], [-7.241, -5.855, 14.384], [-2.897, -3.344, 14.376], [-5.796, -3.347, 14.375], [-1.449, -5.858, 14.377], [-4.342, -0.833, 14.382], [-7.24, -0.833, 14.38], [-2.897, -8.362, 14.381], [-5.795, 1.673, 14.382], [-1.446, -0.834, 14.388], [-2.896, -6.695, 15.08], [-5.79, -6.688, 15.069], [-1.445, -4.185, 15.057], [-4.35, -4.186, 15.064], [-7.246, -4.188, 15.069], [-2.893, -1.67, 15.074], [-5.789, -1.671, 15.065], [-1.446, -9.194, 15.071], [-4.347, 0.84, 15.072], [-7.24, 0.838, 15.082], [-4.348, -5.857, 16.587], [-7.236, -5.871, 16.596], [-2.885, -3.356, 16.577], [-5.798, -3.334, 16.571], [-1.443, -5.841, 16.58], [-4.346, -0.835, 16.59], [-7.249, -0.854, 16.581], [-2.899, -8.384, 16.58], [-5.786, 1.697, 16.581], [-1.455, -0.817, 16.6], [-4.346, -7.52, 18.315], [-7.249, -7.541, 18.324], [-2.906, -5.006, 18.296], [-5.788, -5.008, 18.367], [-1.436, -7.508, 18.261], [-4.336, -2.509, 18.176], [-7.246, -2.508, 18.347], [-2.893, -0.007, 18.308], [-5.8, -0.015, 18.207], [-1.456, -2.511, 18.138], [-5.798, -6.677, 18.229], [-1.443, -9.182, 18.266], [-4.353, -4.179, 18.131], [-7.226, -4.175, 18.117], [-2.89, -6.683, 18.175], [-5.793, -1.69, 18.221], [-1.447, -4.188, 18.256], [-4.352, 0.838, 18.244], [-7.246, 0.827, 18.23], [-2.896, -1.678, 18.321], [-11.559, -0.897, 20.404], [-7.259, -4.326, 20.424], [-5.772, -8.858, 20.257], [-10.113, -5.399, 20.246], [-8.612, 0.101, 20.433], [-6.405, -1.648, 20.62], [-9.442, -2.569, 20.636], [-7.947, -7.128, 20.667], [-5.174, -6.152, 20.624], [-10.716, -8.146, 20.647], [-5.01, -1.123, 22.922], [-7.924, -2.133, 22.912], [-6.492, -6.64, 22.964], [-10.85, -3.148, 22.911], [-9.369, -7.665, 22.969], [-5.766, -3.877, 22.781], [-8.704, -4.902, 22.705], [-7.153, -9.403, 22.712], [-11.55, -5.896, 22.658], [-10.093, -0.39, 22.778], [-11.543, -0.896, 25.26], [-7.197, -4.409, 25.26], [-5.748, -8.926, 25.26], [-10.094, -5.413, 25.26], [-8.646, 0.107, 25.26], [-6.473, -1.649, 25.26], [-9.37, -2.653, 25.26], [-7.921, -7.169, 25.26], [-5.024, -6.165, 25.26], [-10.818, -8.173, 25.26], [-5.024, -1.147, 27.585], [-7.921, -2.151, 27.585], [-6.472, -6.667, 27.585], [-10.818, -3.154, 27.585], [-9.37, -7.671, 27.585], [-5.748, -3.907, 27.585], [-8.646, -4.911, 27.585], [-7.197, -9.427, 27.585], [-11.543, -5.915, 27.585], [-10.094, -0.395, 27.585]]}, "run_times": ["search of a film's placings with PET-MAD (160 atoms): 56 s on 16 vCPUs (Intel Xeon).", "r²SCAN+rVV10 relaxation of a slab, 5 runs (40 to 160 atoms): 50 to 473 s each on 16 vCPUs (AMD EPYC, Intel Xeon)."]}